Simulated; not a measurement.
{"formula": "La2ONBr", "space_group": "C2/m", "property": "relaxed structure and formation energy", "method": {"name": "r²SCAN", "program": "dft", "known_error": "On oxides and halides in our tests, it missed measured formation enthalpies by 0.07 eV per atom and volumes by 1% on average. Its competing phases and elements may have used any of our builds. Put on one zero, their energies agreed within 0.13 meV per atom in nine of ten, but about one magnetic run in fifty ended in another state."}, "notes": ["A learned potential took the relaxation's first steps, and DFT finished it. No distortion of lower symmetry was looked for, except any that an order of spins or orbitals brings, so the crystal may be unstable against one.", "The hull is built from a list of measured and predicted phases of these elements, in the same method. Most of those were relaxed by a learned potential and then loosely by DFT, which in a few left the potential's cell as it was.", "A label such as La1 counts that element's sites, in the structure's order.", "The gap in r²SCAN is typically 20 to 30% too narrow, by our tests."], "structure": {"cell": {"a": 13.461, "b": 4.115, "c": 10.165, "beta": 125.03}, "sites": [["La", "4i", 0.0465, 0, 0.2957], ["La", "4i", 0.3339, 0, 0.943], ["O", "4i", 0.4445, 0, 0.8092], ["N", "4i", 0.1406, 0, 0.9201], ["Br", "4i", 0.3319, 0, 0.3835]], "relaxed_in": "r²SCAN", "before_relaxation": {"source": "a calculated one from the Alexandria database", "space_group": "C2/m", "cell": {"a": 13.568, "b": 4.115, "c": 10.263, "beta": 125.41}, "sites": [["La", "4i", 0.0473, 0, 0.2935], ["La", "4i", 0.3329, 0, 0.9429], ["O", "4i", 0.4452, 0, 0.8114], ["N", "4i", 0.1412, 0, 0.9207], ["Br", "4i", 0.3321, 0, 0.3867]]}}, "values": {"formation_energy_eV_per_atom": -2.582, "energy_above_hull_meV_per_atom": 21, "cohesive_energy_eV_per_atom": 5.95, "band_gap_eV": 2.51, "gap_is_direct": false, "least_direct_gap_eV": 2.63, "density_g_per_cm3": 5.58, "volume_Å3_per_atom": 23.06, "magnetic_order": "none", "dimensions_of_bonding": 3, "is_polar": false, "nearest_neighbours_Å": {"La–N": 2.19, "La–O": 2.35, "La–Br": 3.38}, "neighbours": {"La1": "1 N at 2.19 Å, 2 O at 2.35 Å, 5 Br (2 at 3.38, 1 at 3.41 and 2 at 4.04 Å) and 2 La at 3.67 Å", "La2": "3 N (2 at 2.40 and 1 at 2.47 Å), 2 O at 2.53 and 2.57 Å and 2 Br at 3.42 Å", "O": "4 La (2 at 2.35, 1 at 2.53 and 1 at 2.57 Å)", "N": "4 La (1 at 2.19, 2 at 2.40 and 1 at 2.47 Å)", "Br": "7 La (5 at 3.38 to 3.42 and 2 at 4.04 Å)"}, "lowest_mixture_of_other_formulas": [{"formula": "LaOBr", "space_group": "P4/nmm", "share_of_atoms": 0.6, "formation_energy_eV_per_atom": -3.295, "structure_is_from": "the Materials Project"}, {"formula": "LaN", "space_group": "I4mm", "share_of_atoms": 0.4, "formation_energy_eV_per_atom": -1.531, "structure_is_from": "our own calculations"}], "energy_above_that_mixture_meV_per_atom": 8}, "notes_on_the_results": {"notes": ["Through its 2 O, 1 N and 5 Br, La1 shares faces with 4 La, edges with 9 La, and corners with 8 La. Through its 2 O, 3 N and 2 Br, La2 shares a face with 1 La, edges with 10 La, and corners with 4 La.", "The formation energy is relative to double hcp La, O₂ molecules, N₂ molecules and solid Br₂.", "The crystal lies 21 meV per atom above another structure of this formula, one built by analogy with a form of La₂ONI, in space group C2/m too but with its atoms arranged differently. That structure has a formation energy of −2.603 eV per atom and 22.8 Å³ per atom, and is listed with 10 atoms in its primitive cell. On its own mesh of k-points, that structure's gap is 2.5 eV in r²SCAN.", "The LaN in the mixture lies 12 meV per atom below a measured form, which is in space group Fm-3m (COD 1537959).", "The relaxed crystal is itself among the listed phases, one from Alexandria.", "No moments survive from a start with parallel spins.", "The band gap is indirect, from a point near k = (1, 0.41, −0.48) to a point near k = (0.05, 0.43, 0). The least direct gap lies at a point near k = (0.41, 0.44, −0.06). Here k is in the reciprocal axes of the conventional cell."]}, "run_times": {"relaxation_and_ground_state": ["The learned potential PET-MAD, first guess at the structure, which DFT may not use (10 atoms): 12 s on 4 vCPUs (Intel Xeon).", "r²SCAN single point, 2 runs (10 atoms): 14 s (48 k-points, spin-polarised) and 20 s (180 k-points) on 4 vCPUs (Intel Xeon).", "r²SCAN relaxation (10 atoms, 48 k-points, 7 steps): 17 s on 4 vCPUs (AMD EPYC).", "r²SCAN single point with band energies (10 atoms, 48 k-points, bands at 91 k-points): 9 s on 16 vCPUs (AMD EPYC).", "r²SCAN single point with band energies, 2 runs (10 atoms, 48 k-points): 20 s (bands at 45 k-points) and 27 s (bands at 58 k-points) on 4 vCPUs (Intel Xeon).", "Together these used 9.7 vCPU-minutes."]}}